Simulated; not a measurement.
{"material": "amorphous SiO₂/largely crystalline HfO₂ with an oxide layer of 50% Dy and 50% Ta", "family": "dipole layers between amorphous silica and largely crystalline hafnia", "design": {"dopant": "Ta", "codopant": "Dy", "share": 50}, "added_cations_1e14_per_cm2": {"Dy": 3.63, "Ta": 3.63}, "method": "Learned potentials made this structure. NEP89 quenched the two films, and PET-MAD relaxed them, and then, with every mass set to 25 u, melted the middle of the stack at 5000 K, held it at 3200 K for 4.5 ps, cooled it to 1400 K in 9 ps and then to 100 K, and relaxed it. r²SCAN in our DFT code at 500 eV (PAW, Γ point, dipole correction) then relaxed it for up to 12 steps, towards 0.12 eV/Å. Atoms tagged 0 stayed where the potentials put them, and those tagged 2 moved as one body. The undoped stacks' and crystalline oxides' values were calculated beforehand in our DFT code, with the same PAW files. A threshold shift is the vacuum step of a blank, which is the same stack with a layer of HfO₂, less this stack's. The learned potential is poor for open 4f shells, so it melted Y in place of Dy, and only the DFT relaxation tells the two apart. There Dy is trivalent, with its 4f electrons held in the core, so their levels are left out of the gap.", "check_against_measurements": "This method missed its check: for six elements, differences between mean shifts were 0.32 V off, where 0.25 was allowed and predicting no change gives 0.44. That supports a large change's direction, and not its size. The other quantities are unchecked. Measured with Dy alone, in other stacks: about −0.25 V from a 1 nm cap, of which an unknown share reached the interface (Van Elshocht et al., Journal of Vacuum Science and Technology B 27, 209, 2009).", "limits": "There is no silicon channel, gate metal or fixed charge, and the layer was put at the interface by hand. The potentials have no explicit long-range electrostatics. PET-MAD's energies favour large dipoles more than r²SCAN's do, so it probably exaggerates differences between layers. The slab's free faces can set its gap. The melt's height is fixed by an assumed volume for each oxide, which the added thickness mostly repeats.", "note": "This is one small glass. Its step scatters from glass to glass by 0.6 to 1.2 V, depending on the layer, so only the mean of many is a prediction. A state's shares are as our DFT code divides it among the atoms, and another division would give other shares.", "caution": "Some of these results are doubtful; see the notes after them.", "zero_of_the_shifts": "The blank only adds HfO₂ to HfO₂, which should shift nothing, yet its vacuum step lies 0.26 ± 0.05 V from that of the stack with no layer, for an unknown cause. So the zero of these shifts is unsure by about that much, and those from the blank were mostly more negative than the measured ones. This layer's mean shift is negative from the blank and positive from the stack with no layer, so the calculation doesn't show which way it moves a threshold.", "threshold_shift_of_all_cells_V": {"mean": -0.116, "standard_error": 0.074, "cells": 128, "mean_from_the_stack_with_no_layer": 0.149}, "r2SCAN": {"vacuum_step_hafnia_less_silica_eV": -1.203, "slab_gap_eV": 4.044, "highest_filled_state_shares": {"O": 0.96, "Si": 0.0, "Hf": 0.0, "Dy": 0.01, "Ta": 0.02}, "lowest_empty_state_shares": {"O": 0.4, "Si": 0.0, "Hf": 0.35, "Dy": 0.01, "Ta": 0.24}, "threshold_shift_V": -0.796, "largest_force_left_eV_per_angstrom": 0.118, "dopants": {"Dy": {"effective_coordination_number": 5.21, "oxygen_bond_angstrom": 2.246, "share_of_its_oxygens_on_Si": 0.26, "share_of_its_oxygens_on_Hf": 0.47}, "Ta": {"effective_coordination_number": 4.8, "oxygen_bond_angstrom": 1.935, "share_of_its_oxygens_on_Si": 0.15, "share_of_its_oxygens_on_Hf": 0.6}}, "Si_O_Si_bridges": 45, "oxygens_on_one_Si": 6, "O_O_bonds": 0}, "HSE06_on_that_structure": {"vacuum_step_hafnia_less_silica_eV": -1.306, "slab_gap_eV": 5.098}, "structure_from_the_learned_potentials": {"cell_angstrom": [10.5, 10.5, 29.0], "elements": "O O O O Si O O Si O O O Si O O Si O O Si O O O O O O O O O O Si O Si O Si O O Si O Si O O O O Si O Si O O Si O O Si Si Si O O Si O O O O O Si Si O Si Si O Si Si Si O O O O O O O O O O O Hf Hf O Hf Hf O O O O O O O O O O O O O Hf O Hf O Hf O O O Hf O O O O Hf O O O O O Hf O Hf O Hf Hf Hf Hf Hf Hf Hf Hf O O O Hf Hf O O Hf O O O Hf O Hf Dy O O Ta O O Ta Ta O O Ta O O Dy Dy Dy O O O O O O O O", "tags": "101111010100111100110011010010011000100010010101010101110000000101001001112111112221212111222121222222121211122211112212112111112122122222221112111111111111111111111111", "positions_angstrom": [[1.101, 1.729, 9.897], [8.316, 8.392, 5.218], [4.412, 3.818, 11.441], [1.366, 10.334, 11.812], [1.162, 1.444, 11.544], [8.318, 4.483, 12.751], [6.318, 6.711, 5.039], [4.091, 2.226, 11.338], [1.421, 1.264, 5.293], [6.674, 4.84, 10.742], [6.534, 1.057, 5.718], [5.37, 5.598, 5.731], [4.652, 9.299, 10.165], [4.386, 5.013, 9.234], [8.975, 7.626, 10.583], [10.432, 1.869, 12.428], [9.181, 1.003, 5.359], [1.27, 0.757, 8.59], [6.5, 0.544, 10.073], [7.512, 2.395, 11.511], [0.269, 9.429, 5.494], [5.67, 9.144, 5.526], [8.065, 7.351, 11.851], [3.383, 7.429, 8.903], [2.613, 5.385, 7.334], [6.586, 6.091, 14.264], [7.86, 4.992, 7.895], [8.038, 2.604, 7.076], [5.092, 5.098, 10.677], [3.978, 0.631, 5.494], [2.709, 4.539, 5.95], [9.284, 6.366, 9.615], [3.862, 7.899, 10.372], [3.137, 3.019, 6.247], [5.168, 0.045, 7.791], [8.206, 8.943, 8.118], [1.34, 9.752, 9.279], [0.126, 0.5, 5.876], [1.202, 4.577, 5.357], [2.591, 0.856, 7.663], [2.651, 2.006, 12.068], [9.595, 8.329, 7.539], [6.825, 8.054, 5.8], [4.769, 6.708, 11.128], [2.78, 1.459, 6.162], [4.116, 1.474, 9.874], [8.992, 4.563, 5.556], [7.97, 5.193, 14.175], [10.44, 6.802, 5.565], [4.865, 5.617, 18.222], [10.389, 5.257, 6.038], [1.24, 9.099, 10.775], [3.793, 6.082, 8.174], [10.412, 8.262, 11.007], [9.052, 3.915, 10.03], [6.733, 0.996, 11.633], [3.939, 5.173, 5.062], [8.042, 10.459, 7.552], [7.034, 8.044, 7.429], [0.086, 0.824, 7.489], [4.993, 6.322, 7.131], [9.786, 8.22, 5.924], [7.77, 4.099, 6.545], [8.211, 8.796, 9.699], [9.235, 4.966, 8.764], [5.076, 0.204, 9.402], [6.305, 4.276, 5.887], [5.329, 0.082, 6.168], [7.944, 3.926, 11.266], [7.97, 1.132, 6.44], [10.423, 5.112, 7.672], [2.508, 8.151, 11.189], [4.378, 1.853, 18.381], [4.984, 9.265, 14.228], [5.784, 7.096, 23.907], [9.92, 5.296, 18.466], [1.965, 7.012, 20.21], [7.308, 2.354, 17.933], [4.744, 0.07, 20.259], [4.67, 7.057, 20.354], [8.547, 1.845, 22.145], [1.827, 8.842, 23.533], [4.413, 0.093, 22.434], [7.245, 3.566, 20.23], [9.661, 3.595, 22.434], [6.048, 5.34, 19.904], [5.825, 5.34, 21.951], [7.647, 1.877, 14.518], [2.097, 0.088, 20.183], [7.333, 5.183, 18.253], [8.226, 7.091, 23.959], [2.974, 0.092, 23.958], [3.298, 5.343, 22.146], [1.997, 3.372, 19.562], [0.534, 7.095, 23.905], [10.072, 9.063, 14.374], [5.784, 3.592, 23.909], [0.576, 8.841, 21.948], [2.975, 3.592, 23.961], [1.826, 5.342, 23.533], [8.226, 0.092, 23.957], [7.079, 8.842, 23.534], [9.243, 6.174, 14.536], [1.827, 1.84, 23.533], [10.048, 2.191, 18.25], [0.575, 5.343, 21.947], [10.014, 10.47, 20.018], [8.605, 7.022, 18.524], [9.918, 7.362, 20.141], [3.298, 1.844, 22.145], [8.549, 8.842, 22.144], [8.546, 5.344, 22.143], [0.964, 5.2, 19.774], [2.355, 5.494, 18.253], [7.776, 6.781, 16.611], [7.614, 8.836, 18.316], [8.225, 3.594, 23.961], [5.825, 1.834, 21.951], [0.9, 8.848, 19.903], [0.574, 1.834, 21.949], [3.49, 10.449, 18.514], [7.196, 0.348, 19.81], [7.077, 1.841, 23.535], [6.276, 8.988, 19.852], [5.943, 1.932, 19.773], [3.432, 7.121, 18.772], [0.83, 1.693, 19.83], [3.563, 3.778, 18.059], [4.412, 3.594, 22.437], [8.684, 3.655, 18.801], [2.975, 7.092, 23.959], [5.826, 8.84, 21.951], [1.655, 0.817, 17.908], [9.663, 0.094, 22.432], [7.078, 5.342, 23.535], [3.298, 8.843, 22.144], [0.534, 3.594, 23.903], [4.413, 7.094, 22.434], [5.785, 0.094, 23.907], [0.534, 0.093, 23.905], [10.022, 3.551, 20.379], [5.564, 9.155, 16.178], [4.668, 3.726, 20.16], [9.663, 7.093, 22.432], [6.603, 8.203, 13.125], [2.11, 3.248, 16.724], [4.94, 1.951, 14.986], [6.506, 2.24, 15.884], [9.706, 1.017, 16.051], [4.894, 8.818, 18.338], [9.173, 7.88, 15.442], [0.948, 1.747, 16.47], [5.179, 1.343, 12.21], [7.448, 10.362, 12.503], [6.21, 5.642, 16.455], [7.196, 7.069, 20.051], [2.261, 8.725, 18.363], [3.642, 0.498, 14.285], [8.515, 0.322, 17.949], [9.293, 0.606, 13.853], [6.629, 0.384, 16.587], [3.879, 10.234, 16.434], [7.518, 8.777, 15.053], [9.88, 8.147, 17.195], [7.546, 4.247, 15.491], [5.094, 7.131, 16.203], [1.631, 1.054, 14.927], [5.297, 3.887, 16.617]]}, "structure_after_r2SCAN": {"cell_angstrom": [10.5, 10.5, 29.0], "elements": "O O O O Si O O Si O O O Si O O Si O O Si O O O O O O O O O O Si O Si O Si O O Si O Si O O O O Si O Si O O Si O O Si Si Si O O Si O O O O O Si Si O Si Si O Si Si Si O O O O O O O O O O O Hf Hf O Hf Hf O O O O O O O O O O O O O Hf O Hf O Hf O O O Hf O O O O Hf O O O O O Hf O Hf O Hf Hf Hf Hf Hf Hf Hf Hf O O O Hf Hf O O Hf O O O Hf O Hf Dy O O Ta O O Ta Ta O O Ta O O Dy Dy Dy O O O O O O O O", "tags": "101111010100111100110011010010011000100010010101010101110000000101001001112111112221212111222121222222121211122211112212112111112122122222221112111111111111111111111111", "positions_angstrom": [[1.134, 1.788, 9.835], [8.316, 8.392, 5.218], [4.469, 3.878, 11.424], [1.264, 10.434, 11.776], [1.188, 1.549, 11.475], [8.487, 4.583, 12.621], [6.318, 6.711, 5.039], [4.139, 2.3, 11.251], [1.421, 1.264, 5.293], [6.729, 4.908, 10.7], [6.534, 1.057, 5.718], [5.37, 5.598, 5.731], [4.691, 9.353, 10.163], [4.411, 5.034, 9.232], [9.029, 7.635, 10.563], [10.478, 2.112, 12.302], [9.181, 1.003, 5.359], [1.27, 0.757, 8.59], [6.537, 0.614, 9.981], [7.54, 2.472, 11.422], [0.269, 9.429, 5.494], [5.67, 9.144, 5.526], [8.155, 7.371, 11.848], [3.406, 7.441, 8.909], [2.613, 5.385, 7.334], [6.763, 6.24, 14.059], [7.86, 4.992, 7.895], [8.038, 2.604, 7.076], [5.145, 5.158, 10.657], [3.978, 0.631, 5.494], [2.709, 4.539, 5.95], [9.283, 6.363, 9.605], [3.89, 7.954, 10.363], [3.137, 3.019, 6.247], [5.168, 0.045, 7.791], [8.206, 8.943, 8.118], [1.362, 9.77, 9.278], [0.126, 0.5, 5.876], [1.202, 4.577, 5.357], [2.591, 0.856, 7.663], [2.71, 2.039, 11.977], [9.595, 8.329, 7.539], [6.825, 8.054, 5.8], [4.808, 6.763, 11.102], [2.78, 1.459, 6.162], [4.15, 1.547, 9.796], [8.992, 4.563, 5.556], [8.193, 5.39, 13.996], [10.44, 6.802, 5.565], [4.97, 5.937, 17.882], [10.389, 5.257, 6.038], [1.258, 9.155, 10.785], [3.793, 6.082, 8.174], [10.482, 8.236, 10.96], [9.105, 3.894, 9.98], [6.778, 1.074, 11.53], [3.939, 5.173, 5.062], [8.042, 10.459, 7.552], [7.034, 8.044, 7.429], [0.086, 0.824, 7.489], [4.993, 6.322, 7.131], [9.786, 8.22, 5.924], [7.77, 4.099, 6.545], [8.24, 8.803, 9.697], [9.235, 4.966, 8.764], [5.096, 0.252, 9.377], [6.305, 4.276, 5.887], [5.329, 0.082, 6.168], [8.004, 3.985, 11.203], [7.97, 1.132, 6.44], [10.423, 5.112, 7.672], [2.566, 8.267, 11.206], [4.511, 2.227, 18.031], [5.114, 9.529, 14.025], [5.953, 7.474, 23.549], [10.039, 5.661, 18.114], [2.112, 7.387, 19.853], [7.426, 2.687, 17.627], [4.891, 0.439, 19.905], [4.815, 7.421, 19.994], [8.715, 2.222, 21.787], [1.995, 9.219, 23.176], [4.582, 0.471, 22.076], [7.397, 3.929, 19.894], [9.829, 3.973, 22.076], [6.166, 5.696, 19.565], [5.994, 5.717, 21.593], [7.667, 2.148, 14.157], [2.233, 0.464, 19.84], [7.446, 5.529, 17.941], [8.395, 7.469, 23.602], [3.143, 0.47, 23.6], [3.466, 5.721, 21.788], [2.138, 3.743, 19.196], [0.702, 7.472, 23.548], [10.244, 9.308, 14.087], [5.953, 3.97, 23.551], [0.745, 9.219, 21.59], [3.143, 3.97, 23.603], [1.995, 5.72, 23.175], [8.394, 0.47, 23.6], [7.247, 9.219, 23.177], [9.457, 6.397, 14.28], [1.995, 2.218, 23.176], [10.187, 2.567, 17.891], [0.743, 5.721, 21.589], [10.154, 10.847, 19.647], [8.738, 7.385, 18.206], [10.077, 7.71, 19.797], [3.466, 2.222, 21.787], [8.717, 9.22, 21.786], [8.715, 5.721, 21.786], [1.087, 5.585, 19.409], [2.465, 5.864, 17.891], [7.988, 7.051, 16.295], [7.689, 9.174, 17.92], [8.394, 3.972, 23.603], [5.993, 2.212, 21.594], [1.042, 9.226, 19.541], [0.743, 2.211, 21.592], [3.624, 10.822, 18.181], [7.338, 0.694, 19.471], [7.246, 2.218, 23.178], [6.409, 9.344, 19.508], [6.095, 2.294, 19.421], [3.56, 7.482, 18.422], [0.971, 2.07, 19.478], [3.658, 4.129, 17.69], [4.58, 3.972, 22.08], [8.814, 4.012, 18.449], [3.143, 7.47, 23.601], [5.994, 9.218, 21.593], [1.781, 1.185, 17.568], [9.832, 0.471, 22.074], [7.246, 5.72, 23.178], [3.466, 9.22, 21.786], [0.703, 3.972, 23.545], [4.581, 7.472, 22.077], [5.953, 0.471, 23.549], [0.702, 0.471, 23.548], [10.174, 3.925, 20.015], [5.754, 9.477, 15.942], [4.818, 4.08, 19.828], [9.832, 7.471, 22.074], [6.644, 8.356, 12.966], [2.219, 3.603, 16.359], [5.018, 2.263, 14.746], [6.621, 2.546, 15.576], [9.781, 1.358, 15.733], [5.015, 9.157, 18.019], [9.353, 8.134, 15.155], [1.039, 2.109, 16.143], [5.228, 1.4, 12.105], [7.532, 10.435, 12.344], [6.378, 5.933, 16.168], [7.341, 7.432, 19.712], [2.401, 9.097, 18.017], [3.758, 0.741, 14.081], [8.665, 0.657, 17.642], [9.327, 0.793, 13.624], [6.79, 0.713, 16.292], [4.039, 10.561, 16.165], [7.692, 9.044, 14.78], [10.023, 8.521, 16.906], [7.816, 4.472, 15.339], [5.317, 7.456, 15.909], [1.734, 1.316, 14.674], [5.435, 4.223, 16.254]]}, "notes_on_the_results": {"known_limit": "Where our DFT code holds a lanthanide's 4f shell in the core, it uses pslibrary's PAW files with an added f projector. That projector was set by agreement with VASP, so a repeat in VASP isn't wholly independent. "}, "run_times": ["melt and quench of 2 cells with the learned potential PET-MAD, 64 runs (168 atoms): 2,017 to 6,355 s each on 4 vCPUs (AMD EPYC, Intel Xeon).", "r²SCAN relaxation in our DFT code, 128 runs (168 atoms): 111 to 1,017 s each on 16 vCPUs (AMD EPYC, Intel Xeon).", "HSE06 single point in our DFT code, 4 runs (168 atoms): 610 to 1,222 s each on 16 vCPUs (AMD EPYC, Intel Xeon)."]}